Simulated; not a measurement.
{"formula": "SrHgRuO5", "space_group": "P6_3/m", "property": "Mössbauer parameters", "of": {"nucleus": "99Ru"}, "method": {"name": "r²SCAN", "program": "dft", "known_error": "In our tests its isomer shifts missed 11 measured ones by 0.06 mm/s on average, of a range of 1.9."}, "notes": ["The parameters are for atoms at rest. Velocities are for the γ ray of 89.4 keV. The coupling is eQVzz, for the excited level's tabulated quadrupole moment Q of +231 mb (Stone, IAEA, INDC(NDS)-0833, 2021).", "The hyperfine field rests on the calculated magnetic order, leaves out its orbital and dipolar parts, which can be as large, and isn't given as a value. In our tests on two oxides, with parallel spins, it was 0.9 and 2.9 times the measured one.", "The isomer shift is against Ru metal, from the density at the nucleus by a straight line that is fitted to the measured shifts of 11 sites. Four of those are complex ions, which we calculated in salts of our own choice. We haven't compared this nucleus's calculated couplings with measured ones.", "Spin–orbit coupling is left out, which can move the gradients at and beside Hg. In our tests it moved some heavy elements' by next to nothing, and Bi's in Bi₂Se₃ by over half.", "The gradients are those of the magnetic state, whose order, uneven filling of the orbitals or slight distortion can give a site a gradient or an asymmetry that the structure's symmetry forbids.", "The gradient at Ru depends on how its open d shell is filled, which spin–orbit coupling, left out here, can change. In our tests on four salts of Fe with nearly degenerate d orbitals, the splittings were mostly 1.6 to 3 times too large.", "The remaining notes are on the crystal's structure and ground state.", "The magnetic orders were compared without spin–orbit coupling, which is strong on Ru, and can change which is lowest.", "r²SCAN can choose the wrong magnetic order, or give one to a crystal that really has none."], "caution": "The crystal's structure or ground state is in some doubt; see the notes after the results.", "structure": {"cell": {"a": 10.044, "c": 8.001}, "sites": [["Sr", "2b", 0, 0, 0], ["Sr", "4f", "1/3", "2/3", 0.0159], ["Hg", "6h", 0.3237, 0.0121, 0.25], ["Ru", "6h", 0.0188, 0.666, 0.25], ["O", "6h", 0.1268, 0.5442, 0.25], ["O", "6h", 0.2009, 0.1241, 0.25], ["O", "6h", 0.506, 0.3439, 0.25], ["O", "12i", 0.1151, 0.751, 0.0619]], "relaxed_in": "r²SCAN", "starting_structure": "a calculated one from the Materials Cloud three-dimensional crystals database, as copied in the data set Massive Atomic Diversity"}, "values": {"sites": {"Ru": {"isomer_shift_mm_per_s": 0.4, "quadrupole_coupling_mm_per_s": -1.05, "Vzz_1e21_V_per_m2": -13.5, "asymmetry": 0.29, "Vzz_axis": "at right angles to c", "contact_hyperfine_field_T": null}}}, "ground_state": {"method": "r²SCAN", "program": "dft", "energy_above_hull_meV_per_atom": 0, "magnetic_order": "antiferromagnetic"}, "notes_on_the_results": {"notes": ["At Ru the calculation gives a contact hyperfine field of size 31.0 T.", "By Löwdin's projections, Ru's d orbitals hold 5.93 electrons, and dxy + dx²−y² − (dxz + dyz)/2 − dz² is −0.30, with z along the axis of Vzz. These counts move charge from anions to cations, so they compare only between sites with like neighbours, and to about 0.03 electron. A positive imbalance makes Vzz more positive, but uneven p orbitals, which aren't counted, often outweigh it.", "The remaining notes are on the crystal's structure and ground state.", "Without a U, the gap in r²SCAN of a compound with moments on an open d shell can be several times too narrow."]}, "run_times": {"this_property": ["r²SCAN single point with electric field gradients (96 atoms, 40 k-points, spin-polarised): 9.9 min on 16 vCPUs (AMD EPYC).", "r²SCAN single point (96 atoms, 40 k-points, spin-polarised): 9.0 min on 16 vCPUs (AMD EPYC).", "Together these used 5.0 vCPU-hours."]}}